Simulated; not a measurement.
{"formula": "K3YBi2S6", "space_group": "C2/m", "property": "band gap", "method": {"name": "HSE06, without phonons or spin–orbit coupling, but for the values that name the coupling", "program": "dft", "known_error": "In our tests on 56 compounds of Tl, Pb or Bi, HSE06 without spin–orbit coupling missed the measured gap by 0.5 eV on average, and was usually too wide."}, "notes": ["The change that spin–orbit coupling makes to the gap is from HSE06 made self-consistent with it.", "In our tests on 16 gaps under 4 eV, HSE06 with the coupling was 0.2 eV narrower than measured on average, and it can be 1 eV narrower in an ionic crystal.", "Coordinates of k are in the reciprocal axes of the conventional cell."], "values": {"band_gap_eV": 2.84, "gap_type": "direct", "valence_top_at": "zone-boundary point k = (0, 0, 0.5)", "conduction_bottom_at": "zone-boundary point k = (0, 0, 0.5)", "least_direct_gap_eV": 2.84, "band_gap_with_spin_orbit_eV": 2.22, "least_direct_gap_with_spin_orbit_eV": 2.22}, "structure": {"cell": {"a": 7.083, "b": 12.266, "c": 7.658, "beta": 107.96}, "sites": [["K", "2a", 0, 0, 0], ["K", "4g", 0, 0.3305, 0], ["Y", "2d", 0, 0.5, 0.5], ["Bi", "4h", 0, 0.1663, 0.5], ["S", "4i", 0.2446, 0, 0.7107], ["S", "8j", 0.2328, 0.3371, 0.7097]], "relaxed_in": "r²SCAN+rVV10", "starting_structure": "a calculated one from the Alexandria database"}, "ground_state": {"method": "r²SCAN+rVV10", "program": "dft", "energy_above_hull_meV_per_atom": 0, "band_gap_eV": 2.48, "band_gap_with_spin_orbit_eV": 1.88, "magnetic_order": "none"}, "notes_on_the_results": {"notes": ["The valence bands are as high at the zone-boundary point k = (0.5, 0.5, −0.5), to within 0.01 eV."]}, "run_times": {"this_property": ["HSE06 single point with band energies, 2 runs (12 atoms): 6 s (18 k-points, bands at 1 k-point) and 10 s (30 k-points, bands at 5 k-points) on 16 vCPUs (AMD EPYC).", "HSE06+SOC single point with band energies (12 atoms, 18 k-points, bands at 1 k-point): 31 s on 16 vCPUs (AMD EPYC).", "Together these used 13 vCPU-minutes."]}}